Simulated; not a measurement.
{"formula": "Ca4GeSb", "space_group": "P4/mmm", "property": "relaxed structure and formation energy", "method": {"name": "r²SCAN", "program": "dft", "known_error": "On alloys and other crystals with few anions or none in our tests, it missed measured formation enthalpies by 0.05 eV per atom and volumes by 1.5% on average. Its competing phases and elements may have used any of our builds. Put on one zero, their energies agreed within 0.13 meV per atom in nine of ten, but about one magnetic run in fifty ended in another state."}, "notes": ["A learned potential took the relaxation's first steps, and DFT finished it. No distortion of lower symmetry was looked for, except any that an order of spins or orbitals brings, so the crystal may be unstable against one.", "The values with spin–orbit coupling rest on a further run, with no atom moved. All the others leave it out.", "The hull is built from a list of measured and predicted phases of these elements, in the same method. Most of those were relaxed by a learned potential and then loosely by DFT, which in a few left the potential's cell as it was.", "The states at the Fermi level are averaged over about 0.1 eV.", "The formation energy is relative to fcc Ca, diamond Ge and rhombohedral Sb.", "Our list of phases has no other structure of this formula, so none was compared."], "values": {"formation_energy_eV_per_atom": -0.866, "energy_above_hull_meV_per_atom": 28, "cohesive_energy_eV_per_atom": 3.33, "band_gap_eV": 0.0, "states_at_fermi_level_per_eV_per_atom": 0.45, "unenhanced_sommerfeld_coefficient_mJ_per_K2_per_mol_of_atoms": 1.05, "density_g_per_cm3": 3.06, "volume_Å3_per_atom": 32.07, "magnetic_order": "none", "formation_energy_with_spin_orbit_eV_per_atom": -0.865, "band_gap_with_spin_orbit_eV": 0.0, "states_at_fermi_level_with_spin_orbit_per_eV_per_atom": 0.45, "dimensions_of_bonding": 3, "is_polar": false, "nearest_neighbours_Å": {"Ca–Ge": 3.08, "Ca–Sb": 3.22}, "neighbours": {"Ca": "2 Ge at 3.08 Å, 2 Sb at 3.22 Å and 6 Ca (1 at 3.41, 4 at 3.63 and 1 at 3.90 Å)", "Ge": "8 Ca at 3.08 Å [cube]", "Sb": "8 Ca at 3.22 Å [cube]"}, "lowest_mixture_of_other_formulas": [{"formula": "Ca2Ge", "space_group": "Pnma", "share_of_atoms": 0.5, "formation_energy_eV_per_atom": -0.723, "structure_is_from": "the Materials Project"}, {"formula": "Ca2Sb", "space_group": "I4/mmm", "share_of_atoms": 0.5, "formation_energy_eV_per_atom": -1.063, "structure_is_from": "the Materials Project"}], "energy_above_that_mixture_meV_per_atom": 28}, "structure": {"cell": {"a": 5.128, "c": 7.316}, "sites": [["Ca", "4i", 0, 0.5, 0.2332], ["Ge", "1a", 0, 0, 0], ["Sb", "1d", 0.5, 0.5, 0.5]], "relaxed_in": "r²SCAN", "before_relaxation": {"source": "a guess, made by putting other elements into a known structure and scaling its cell", "space_group": "P4/mmm", "cell": {"a": 5.158, "c": 7.274}, "sites": [["Ca", "4i", 0, 0.5, 0.2528], ["Ge", "1a", 0, 0, 0], ["Sb", "1d", 0.5, 0.5, 0.5]]}}, "notes_on_the_results": {"notes": ["No lower state came from starting with parallel or opposed spins."]}, "run_times": {"relaxation_and_ground_state": ["The learned potential PET-MAD, first guess at the structure, which DFT may not use (6 atoms): 13 s on 4 vCPUs (AMD EPYC).", "r²SCAN single point, 11 runs: from 8 s (6 atoms, 245 k-points, light settings) to 27 s (12 atoms, 100 k-points, spin-polarised, light settings) on 4 vCPUs (AMD EPYC), summing to 2.7 min.", "r²SCAN relaxation (6 atoms, 245 k-points, 4 steps): 17 s on 4 vCPUs (AMD EPYC).", "r²SCAN single point with band energies (6 atoms, 256 k-points, bands at 138 k-points): 16 s on 4 vCPUs (AMD EPYC).", "r²SCAN single point with density of states (6 atoms, 108 k-points, 864-point k-mesh for the density of states): 10 s on 4 vCPUs (AMD EPYC).", "r²SCAN+SOC single point with density of states (6 atoms, 108 k-points, 864-point k-mesh for the density of states): 16 s on 16 vCPUs (AMD EPYC).", "Together these used 19 vCPU-minutes."]}}